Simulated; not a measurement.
{"formula": "ScCrAsO6", "space_group": "P4_2nm", "property": "Bader charges", "method": {"name": "r²SCAN+U (U = 1 eV on Cr), with Bader's analysis of the density", "program": "our DFT code", "known_error": "In our tests on over 100 crystals, our DFT code's and VASP's mean charges of an element differed by 0.01 e in the median, and by about 0.3 e at most, in perchlorates, where our DFT code's match a calculation with all the electrons."}, "notes": ["A Bader charge is not an oxidation state: in a salt it's usually smaller, and in an alloy it also counts how the atoms share the space.", "Our own script averages the atoms' charges, and gives any maximum of the density on a bond between two like atoms of a non-metal or metalloid to those atoms.", "The remaining notes are on the crystal's structure and ground state.", "r²SCAN+U can choose the wrong magnetic order, or give one to a crystal that really has none."], "values": {"mean_charges_e": {"Sc": 2.14, "Cr": 2.1, "As": 2.9, "O": -1.19}, "mean_basin_volumes_Å3": {"Sc": 8.0, "Cr": 7.0, "As": 6.0, "O": 11.7}}, "structure": {"cell": {"a": 4.52, "c": 8.909}, "sites": [["Sc", "2a", 0, 0, 0], ["Cr", "2a", 0, 0, 0.3289], ["As", "2a", 0, 0, 0.6628], ["O", "4c", 0.1802, 0.1802, 0.5027], ["O", "4c", 0.2007, 0.2007, 0.8146], ["O", "4c", 0.2135, 0.2135, 0.1725]], "relaxed_in": "r²SCAN+U (U = 1 eV on Cr)", "starting_structure": "a calculated one from the Alexandria database"}, "ground_state": {"method": "r²SCAN+U", "program": "our DFT code", "energy_above_hull_meV_per_atom": 135, "magnetic_order": "ferromagnetic"}, "notes_on_the_results": {"notes": ["The remaining notes are on the crystal's structure and ground state.", "In our tests on oxides of tetravalent or pentavalent Cr, so narrow a gap in r²SCAN with a U was typically a quarter of HSE06's. So it may be several times too narrow, though the only one that we could set against measurement was too wide."]}, "run_times": {"this_property": ["Our DFT code, r²SCAN+U single point with Bader charges (18 atoms, 256 k-points, spin-polarised): 34 s on 16 vCPUs (AMD EPYC)."]}}